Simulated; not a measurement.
{"title": "Co-reactant's ligand exchange, on β-Si₃N₄(0001) with 6.0 NH₂ and 6.0 NH per nm²: first HfCl₄ binds at N–H and loses Cl as HCl; then NH₃ replaces the grafted group's Cl with NH₂, releasing HCl (twice); and in this step NH₃ replaces the grafted group's Cl with NH₂, releasing HCl", "sort": "co-reactant's ligand exchange", "process": "Steps of this sort occur in a co-reactant's half-cycle of atomic layer deposition. These molecules and this surface are one of many combinations that were calculated for comparison, and need not be a working process.", "equation": "N–HfCl(NH₂)₂* + NH₃ → N–Hf(NH₂)₃* + HCl", "notation": "A star marks what is bound to the surface. The atoms before a grafted atom count the surface's hydrogens that its ligands have taken, and it may be bonded to more.", "surface": "β-Si₃N₄(0001) with 6.0 NH₂ and 6.0 NH per nm², carrying the product of N–H* + HfCl₄ → N–HfCl₃* + HCl, and then of N–HfCl₃* + NH₃ → N–HfCl₂(NH₂)* + HCl, and then of N–HfCl₂(NH₂)* + NH₃ → N–HfCl(NH₂)₂* + HCl. Its Hf atom is bonded to one N and three NH₂ of the face's own", "molecules": ["HfCl₄, hafnium tetrachloride", "NH₃, ammonia", "HCl, hydrogen chloride"], "series": [{"series": "on β-Si₃N₄(0001) with 6.0 NH₂ and 6.0 NH per nm²: first MCl₄ binds at N–H and loses Cl as HCl; then NH₃ replaces the grafted group's Cl with NH₂, releasing HCl (twice); and in this step NH₃ replaces the grafted group's Cl with NH₂, releasing HCl", "what_changes": "the central atom M", "here": "Hf"}, {"series": "on β-Si₃N₄(0001) with 6.0 NH₂ and 6.0 NH per nm²: first HfL₄ binds at N–H and loses L as HL; then NH₃ replaces the grafted group's L with NH₂, releasing HL (twice); and in this step NH₃ replaces the grafted group's L with NH₂, releasing HL", "what_changes": "the ligand L", "here": "Cl"}, {"series": "on β-Si₃N₄(0001) with 6.0 NH₂ and 6.0 NH per nm²: NH₃ replaces one Cl of grafted HfCl₄ after another", "what_changes": "the number of ligands already replaced", "here": 2}], "method": {"slab": "The slab was cut from the bulk crystal, with five atomic planes. Its lowest layers are held at the bulk's places, and their cut bonds are capped with H. Its top was annealed with the learned potential PET-MAD-S 1.6, and r²SCAN+rVV10 then chose among several forms. The cell has r²SCAN+rVV10's own lattice constants. The crystal's own narrow channels run straight through the slab, to its held back. For this record DFT relaxed all but the 60 held atoms of the slab's 166 (HfSi₄₅N₇₁H₄₈Cl), in a periodic cell of 13.16 by 13.16 Å at 120° (1.50 nm²) that is 25 Å high.", "dft": "Plane-wave PAW DFT in our DFT code, with a cutoff of 510 eV (around which the plane waves fade out), the Γ point alone, Gaussian smearing of 0.01 eV and a dipole correction. Each gas is one molecule in a box, at the same cutoff. Structures were converged on r²SCAN+rVV10's own forces, to 0.03 eV/Å unless a doubt says otherwise, by our optimiser, in which a learned potential only chooses the next point. Each energy is then a single point with a search for lower electronic states, magnetic ones included. The values in HSE06-D3(BJ), rev-vdW-DF2, RPBE and ωB97M-V are such single points on r²SCAN+rVV10's structures, and not those methods' own minima or saddles. RPBE has no dispersion term, so can put a state that dispersion binds, as it does a large adsorbed molecule, far too high.", "search": "Paths were searched with the potential PET-MAD (PET-MAD-S 1.6, learned from r²SCAN without spin), with D3(BJ) added. From 4 choices of reacting atoms it relaxed 224 poses with the bonds half made, tried to climb from 34 of them to saddles, and drove the bonds from 20 other starts, and found 42 paths, repeats included. The choices were of these sorts: at the grafted Hf, with the molecule's hydrogen going straight to the Cl; at the grafted Hf, with the proton brought to an NH₂ bonded to one Hf; at the grafted Hf, with the proton brought to an NH bonded to two Si. A second learned potential made 184 further searches for saddles and relaxed 200 poses of the adsorbed gas. The path that is given began as the second potential's proposal. 4 of the lowest paths were then tried in DFT. The record gives one that runs downhill from the gas if there is one, and otherwise the lowest, preferring those without side reactions. Each saddle has a negative curvature in DFT, and was followed down on both sides. A lower path, or another reaction altogether, may exist. Any barrier between the gas and the path's start wasn't searched for in DFT.", "zero_point_terms": "They are harmonic, from the vibrations of 9 atoms at and around the reacting bonds, with all the others held. Each is for r²SCAN+rVV10's own states, and needn't suit a method whose value is between others.", "warnings": "The optimiser's points go through the program's interface for dynamics, which can warn of a trajectory's energy whenever the search jumps to an unrelated structure. A real change of electronic state at a given structure shows against its single point, and is then listed as a doubt."}, "known_errors": ["This sort of step missed our check against measurements. Against 4 measured apparent activation energies, of silanes with silica's OH and of water with Al–CH₃, with zero-point terms added, r²SCAN+rVV10 was off by 0.27 eV on average (31% of their mean size), and too low in 2. On the same structures the error was 0.26 eV (30%) in HSE06-D3(BJ), 0.28 eV (33%) in rev-vdW-DF2, 0.48 eV (56%) in RPBE. Of 5 differences over 0.3 eV between those cases, r²SCAN+rVV10 had the right sign in 3, and was off by 0.45 eV (55%) on average. One reference was measured in supercritical CO₂, and one is our slope through two measured rates. No barrier of a metal precursor, or on a nitride, was checked. As a rough test of energies, one molecule's ligand exchanges in r²SCAN+rVV10 released this share of a whole cycle's measured heat, which includes the film's condensation: 72% for Al₂O₃.", "In 97 random steps of this kind, searched with one potential, a second search with twice the tries found a path more than 0.1 eV lower, or one with no barrier, in 16, where barriers averaged 0.9 eV. Three slower ones hadn't ended, and neither search can find a mechanism that wasn't among its routes.", "On our structures, mostly of non-metals, VASP's single points repeated 133 of r²SCAN+rVV10's barriers to 0.008 eV on average (1% of their mean size), and 159 reaction energies to 0.012 eV (1%). A finer k-mesh moved such values by under 0.01 eV on average (under 1%), and by 0.17 eV at most.", "Energies are electronic ones, extrapolated to no smearing, with no zero-point, thermal or entropy terms and no spin–orbit coupling. They hold for this slab and coverage, and the slab's size wasn't varied for this case."], "reacting_bonds": {"site_and_mechanism": "at the grafted Hf, with the proton brought to an NH₂ bonded to one Hf (as the search began, since a pair that it drew together doesn't meet on the path)", "bonds_to_form": ["Hf159–N167"], "bonds_to_break": ["N167–H168", "Hf159–Cl160"], "pairs_that_the_search_drew_together": ["H168–Cl160", "H168–N164"]}, "outcome": "Two saddles were found on the path. The path's largest rise is from intermediate 2 to the products apart.", "values": [{"quantity": "barrier", "definition": "The energy of saddle 1 less that of the path's start. The barrier leaves out saddle 2, since intermediate 1 already has the bonding of the path's end, but for which of some like atoms is which.", "eV": {"r²SCAN+rVV10": 0.84, "HSE06-D3(BJ)": 0.9, "rev-vdW-DF2": 0.85, "RPBE": 1.04, "ωB97M-V": 0.82}, "agreement": "The slab's 4 methods with dispersion span 0.08 eV, or 10% of r²SCAN+rVV10's value.", "zero_point_term_to_add_eV": {"r²SCAN+rVV10": 0.02}}, {"quantity": "saddle's energy from the gas", "definition": "The energy of saddle 1 less that of the reactants apart. It's negative where the saddle lies below the gas's level.", "eV": {"r²SCAN+rVV10": 0.35, "HSE06-D3(BJ)": 0.41, "rev-vdW-DF2": 0.4, "RPBE": 0.86, "ωB97M-V": 0.35}, "agreement": "The slab's 4 methods with dispersion agree on the sign, and span 0.06 eV, or 17% of r²SCAN+rVV10's value. RPBE, without dispersion, has the same sign as r²SCAN+rVV10.", "zero_point_term_to_add_eV": {"r²SCAN+rVV10": 0.09}}, {"quantity": "reverse barrier, out of an earlier well", "definition": "The energy of saddle 1 less that of intermediate 2. It's the largest such rise on the way back from the path's end. Intermediate 2 comes before the step's own change is complete, and from the path's end back to it the largest rise is only 0.39 eV in r²SCAN+rVV10.", "eV": {"r²SCAN+rVV10": 0.86, "HSE06-D3(BJ)": 0.91, "rev-vdW-DF2": 0.86, "RPBE": 0.93, "ωB97M-V": 0.81}, "agreement": "The slab's 4 methods with dispersion span 0.10 eV, or 12% of r²SCAN+rVV10's value.", "zero_point_term_to_add_eV": {"r²SCAN+rVV10": -0.01}}, {"quantity": "largest rise", "definition": "Each method's own largest rise from one state to a later one, between the reactants and the products, among the states that it calculated, but for saddle 2. In r²SCAN+rVV10 it's from intermediate 2 to the products apart.", "eV": {"r²SCAN+rVV10": 2.1, "HSE06-D3(BJ)": 2.14, "rev-vdW-DF2": 1.99, "RPBE": 1.69, "ωB97M-V": 2.07}, "agreement": "The slab's 4 methods with dispersion span 0.15 eV, or 7% of r²SCAN+rVV10's value.", "zero_point_term_to_add_eV": {"r²SCAN+rVV10": -0.21}}, {"quantity": "adsorption energy", "definition": "The energy of the path's start less that of the reactants apart. It's negative where the gas binds, before it reacts. Only places near the reacting sites were searched.", "eV": {"r²SCAN+rVV10": -0.49, "HSE06-D3(BJ)": -0.49, "rev-vdW-DF2": -0.46, "RPBE": -0.18, "ωB97M-V": -0.47}, "agreement": "The slab's 4 methods with dispersion agree on the sign, and span 0.03 eV, or 6% of r²SCAN+rVV10's value. RPBE, without dispersion, has the same sign as r²SCAN+rVV10.", "zero_point_term_to_add_eV": {"r²SCAN+rVV10": 0.07}}, {"quantity": "reaction energy", "definition": "The energy of the products apart less that of the reactants apart. It's negative where the step releases energy. The surface after was relaxed from this path's end, and may not be in its lowest form.", "eV": {"r²SCAN+rVV10": 1.6, "HSE06-D3(BJ)": 1.63, "rev-vdW-DF2": 1.52, "RPBE": 1.5, "ωB97M-V": 1.61}, "agreement": "The slab's 4 methods with dispersion agree on the sign, and span 0.11 eV, or 7% of r²SCAN+rVV10's value. RPBE, without dispersion, has the same sign as r²SCAN+rVV10.", "zero_point_term_to_add_eV": {"r²SCAN+rVV10": -0.1}}, {"quantity": "reaction energy before anything leaves", "definition": "The energy of the path's end less that of the reactants apart. At the path's end the acid is a salt, with its proton on N164, 4.0 Å from the halide.", "eV": {"r²SCAN+rVV10": -0.2, "HSE06-D3(BJ)": -0.21, "rev-vdW-DF2": -0.17, "RPBE": 0.23, "ωB97M-V": -0.15}, "agreement": "The slab's 4 methods with dispersion agree on the sign, and span 0.06 eV, or 30% of r²SCAN+rVV10's value. RPBE, without dispersion, has the opposite sign to r²SCAN+rVV10.", "zero_point_term_to_add_eV": {"r²SCAN+rVV10": 0.12}}, {"quantity": "desorption energy of what leaves", "definition": "The energy of the products apart less that of the path's end. It includes the surface's relaxation afterwards, and no barrier to it was searched for. At the path's end the acid is a salt, with its proton on N164, 4.0 Å from the halide.", "eV": {"HSE06-D3(BJ)": 1.84, "rev-vdW-DF2": 1.69, "RPBE": 1.27, "ωB97M-V": 1.76}, "zero_point_term_to_add_eV": {"r²SCAN+rVV10": -0.22}}], "rate_constants": {"about": "log₁₀ of rates in s⁻¹ over one saddle at one site, by harmonic transition-state theory. Each takes its method's energies, and r²SCAN+rVV10's quantum vibrations of the atoms that the zero-point terms cover, with those under 50 cm⁻¹ raised to that. The spread is that of the methods with dispersion. It isn't the whole error, since tunnelling, other paths, anharmonic motion and the other atoms' entropy are left out. None is given where a barrier is too low for the theory, or from a molecule that the method binds by under 3kT. They haven't been checked against measurements, and aren't rates of growth or etching.", "tables": [{"of": "From the gas over saddle 1. It's for a free site and an ideal gas at 1 Torr, and holds while adsorbed molecules mostly desorb again. None is given where they would mostly fill the site. The products lie above this saddle, so the whole step can be far slower.", "rates": [{"celsius": 100, "log10_per_second": {"r²SCAN+rVV10": -3.8, "HSE06-D3(BJ)": -4.5, "rev-vdW-DF2": -4.3, "RPBE": -10.6, "ωB97M-V": -3.8}, "spread_in_decades": 0.7}, {"celsius": 200, "log10_per_second": {"r²SCAN+rVV10": -2.5, "HSE06-D3(BJ)": -3.1, "rev-vdW-DF2": -2.9, "RPBE": -7.9, "ωB97M-V": -2.5}, "spread_in_decades": 0.6}, {"celsius": 300, "log10_per_second": {"r²SCAN+rVV10": -1.7, "HSE06-D3(BJ)": -2.1, "rev-vdW-DF2": -2.0, "RPBE": -6.1, "ωB97M-V": -1.7}, "spread_in_decades": 0.4}, {"celsius": 400, "log10_per_second": {"r²SCAN+rVV10": -1.0, "HSE06-D3(BJ)": -1.4, "rev-vdW-DF2": -1.4, "RPBE": -4.8, "ωB97M-V": -1.0}, "spread_in_decades": 0.4}]}, {"of": "From the path's start over saddle 1. The molecule can desorb instead, so this doesn't rank gases by how readily they react. The products lie above this saddle, so the whole step can be far slower.", "rates": [{"celsius": 100, "log10_per_second": {"r²SCAN+rVV10": 0.3, "HSE06-D3(BJ)": -0.5, "rev-vdW-DF2": 0.1, "RPBE": -2.4, "ωB97M-V": 0.6}, "spread_in_decades": 1.1}, {"celsius": 200, "log10_per_second": {"r²SCAN+rVV10": 2.7, "HSE06-D3(BJ)": 2.1, "rev-vdW-DF2": 2.6, "RPBE": null, "ωB97M-V": 2.9}, "spread_in_decades": 0.8}, {"celsius": 300, "log10_per_second": {"r²SCAN+rVV10": 4.3, "HSE06-D3(BJ)": 3.8, "rev-vdW-DF2": 4.2, "RPBE": null, "ωB97M-V": 4.5}, "spread_in_decades": 0.7}, {"celsius": 400, "log10_per_second": {"r²SCAN+rVV10": 5.4, "HSE06-D3(BJ)": 5.0, "rev-vdW-DF2": 5.3, "RPBE": null, "ωB97M-V": 5.6}, "spread_in_decades": 0.6}]}, {"of": "Backwards from intermediate 2 over saddle 1.", "rates": [{"celsius": 100, "log10_per_second": {"r²SCAN+rVV10": 1.1, "HSE06-D3(BJ)": 0.3, "rev-vdW-DF2": 1.0, "RPBE": 0.2, "ωB97M-V": 1.7}, "spread_in_decades": 1.4}, {"celsius": 200, "log10_per_second": {"r²SCAN+rVV10": 3.5, "HSE06-D3(BJ)": 2.9, "rev-vdW-DF2": 3.5, "RPBE": 2.8, "ωB97M-V": 4.1}, "spread_in_decades": 1.2}, {"celsius": 300, "log10_per_second": {"r²SCAN+rVV10": 5.1, "HSE06-D3(BJ)": 4.6, "rev-vdW-DF2": 5.1, "RPBE": 4.5, "ωB97M-V": 5.6}, "spread_in_decades": 1.0}, {"celsius": 400, "log10_per_second": {"r²SCAN+rVV10": 6.3, "HSE06-D3(BJ)": 5.8, "rev-vdW-DF2": 6.2, "RPBE": 5.8, "ωB97M-V": 6.6}, "spread_in_decades": 0.8}]}]}, "notes": ["Where two minima follow each other on the path, the saddle between them wasn't located. They can differ in conformation or in bonding.", "A separate search over sites and conformers found no product of this equation alone that lies more than 0.05 eV below this path's."], "states": {"about": "All of these are r²SCAN+rVV10's, unless a key names another method. An atom's number is its place in the cell, and a bonded neighbour is any atom within about 1.3 times the sum of the covalent radii, which at a saddle can be a mere contact. Energies count from the surface before the step, with any arriving gas far away. An imaginary wavenumber is from DFT's curvature along a direction that the optimiser's model gave, so its size is a lower limit. Stiff vibrations are the harmonic ones above 1300 cm⁻¹, of the atoms around the reacting bonds alone. A slab's gap and edges are those of the whole thin slab at its k-points, surface states and underside included, so they aren't the material's own. Where a molecule has no bound empty level, its LUMO is a state of its box. The dipole is the whole cell's, and is positive where its positive end is on top.", "in_order": [{"state": "the surface before the step", "is": "a minimum", "lengths_Å": {"Hf159–Cl160": 2.56}, "stiff_vibrations_per_cm": [1551, 3520, 3607], "bonded_neighbours_Å": {"Hf159": "N164 2.08, N161 2.13, N97 2.15, N143 2.32, N133 2.55, N151 2.60, Cl160 2.56", "Cl160": "Hf159 2.56", "N164": "H166 1.01, H165 1.01, Hf159 2.08"}, "bader_charges_e": {"Hf159": 2.55, "Cl160": -0.76, "N164": -1.31}, "gap_eV": {"r²SCAN+rVV10": 4.02, "HSE06-D3(BJ)": 4.59}, "band_edges_from_the_vacuum_eV": {"r²SCAN+rVV10": {"highest_filled": -5.24, "lowest_empty": -1.23}, "HSE06-D3(BJ)": {"highest_filled": -5.85, "lowest_empty": -1.25}}, "dipole_e_Å": -0.08}, {"state": "the arriving gas", "is": "a molecule of NH₃", "lengths_Å": {"N167–H168": 1.01}, "stiff_vibrations_per_cm": [1669, 1671, 3472, 3592, 3593], "bonded_neighbours_Å": {"N167": "H169 1.01, H168 1.01, H170 1.01", "H168": "N167 1.01"}, "bader_charges_e": {"N167": -1.05, "H168": 0.35}, "homo_lumo_gap_eV": {"r²SCAN+rVV10": 6.23, "HSE06-D3(BJ)": 6.76}}, {"state": "the path's start", "is": "a minimum", "energy_eV": -0.49, "lengths_Å": {"Hf159–N167": 4.11, "N167–H168": 1.03, "Hf159–Cl160": 2.57, "H168–Cl160": 4.33, "H168–N164": 2.19}, "stiff_vibrations_per_cm": [1535, 1659, 1686, 3295, 3500, 3513, 3575, 3594], "bonded_neighbours_Å": {"Hf159": "N164 2.09, N161 2.13, N97 2.14, N143 2.30, N133 2.55, N151 2.60, Cl160 2.57", "Cl160": "Hf159 2.57", "N164": "H165 1.01, H166 1.01, Hf159 2.09", "N167": "H169 1.01, H170 1.01, H168 1.03", "H168": "N167 1.03"}, "bader_charges_e": {"Hf159": 2.56, "Cl160": -0.77, "N164": -1.3, "N167": -1.12, "H168": 0.41, "sum over the atoms from the gas": -0.01}, "gap_eV": {"r²SCAN+rVV10": 3.95, "HSE06-D3(BJ)": 4.5}, "dipole_e_Å": 0.11}, {"state": "saddle 1", "is": "a saddle", "energy_eV": 0.35, "lengths_Å": {"Hf159–N167": 2.56, "N167–H168": 1.01, "Hf159–Cl160": 3.11, "H168–Cl160": 2.73, "H168–N164": 2.74}, "angles_deg": {"H168–N167–Hf159": 106, "Cl160–Hf159–N167": 61}, "imaginary_wavenumber_per_cm": 79, "stiff_vibrations_per_cm": [1565, 1623, 1641, 3439, 3463, 3544, 3568, 3575], "bonded_neighbours_Å": {"Hf159": "N164 2.13, N97 2.13, N161 2.18, N143 2.29, N133 2.51, N167 2.56, N151 2.64, Cl160 3.11", "Cl160": "Hf159 3.11", "N164": "H166 1.02, H165 1.02, Hf159 2.13", "N167": "H168 1.01, H169 1.01, H170 1.01, Hf159 2.56", "H168": "N167 1.01"}, "bader_charges_e": {"Hf159": 2.58, "Cl160": -0.81, "N164": -1.26, "N167": -1.1, "H168": 0.39}, "gap_eV": {"r²SCAN+rVV10": 3.58, "HSE06-D3(BJ)": 4.11}, "dipole_e_Å": 0.47}, {"state": "intermediate 1", "is": "a minimum", "energy_eV": -0.5, "lengths_Å": {"Hf159–N167": 2.37, "N167–H168": 1.04, "Hf159–Cl160": 4.7, "H168–Cl160": 2.22, "H168–N164": 3.29}}, {"state": "intermediate 2", "is": "a minimum", "energy_eV": -0.51, "lengths_Å": {"Hf159–N167": 2.37, "N167–H168": 1.02, "Hf159–Cl160": 4.7, "H168–Cl160": 3.69, "H168–N164": 2.51}, "stiff_vibrations_per_cm": [1575, 1653, 1668, 3120, 3491, 3507, 3561, 3595], "bonded_neighbours_Å": {"Hf159": "N164 2.10, N97 2.12, N161 2.13, N143 2.28, N167 2.37, N133 2.44, N151 2.61, Si86 2.92", "Cl160": "none", "N164": "H165 1.01, H166 1.01, Hf159 2.10", "N167": "H170 1.01, H168 1.02, H169 1.04, Hf159 2.37", "H168": "N167 1.02"}, "bader_charges_e": {"Hf159": 2.57, "Cl160": -0.81, "N164": -1.31, "N167": -1.17, "H168": 0.39}, "gap_eV": {"r²SCAN+rVV10": 3.85, "HSE06-D3(BJ)": 4.42}, "dipole_e_Å": 0.15}, {"state": "saddle 2", "is": "a saddle", "energy_eV": 0.19, "lengths_Å": {"Hf159–N167": 2.25, "N167–H168": 1.35, "Hf159–Cl160": 4.81, "H168–Cl160": 3.91, "H168–N164": 1.26}, "angles_deg": {"H168–N167–Hf159": 73, "Cl160–Hf159–N167": 42}, "imaginary_wavenumber_per_cm": 1127, "stiff_vibrations_per_cm": [1492, 1555, 1668, 1684, 3394, 3496, 3554, 3589], "bonded_neighbours_Å": {"Hf159": "N97 2.10, N161 2.10, N167 2.25, N164 2.29, N143 2.33, N133 2.44, N151 2.46, H168 2.27, Si86 2.90", "Cl160": "none", "N164": "H166 1.01, H165 1.01, H168 1.26, Hf159 2.29", "N167": "H170 1.01, H169 1.02, H168 1.35, Hf159 2.25", "H168": "N164 1.26, N167 1.35, Hf159 2.27"}, "bader_charges_e": {"Hf159": 2.59, "Cl160": -0.81, "N164": -1.27, "N167": -1.32, "H168": 0.5}, "gap_eV": {"r²SCAN+rVV10": 3.85, "HSE06-D3(BJ)": 4.54}, "dipole_e_Å": -0.02}, {"state": "the path's end", "is": "a minimum", "energy_eV": -0.2, "lengths_Å": {"Hf159–N167": 2.08, "N167–H168": 2.53, "Hf159–Cl160": 4.78, "H168–Cl160": 4.0, "H168–N164": 1.02}, "stiff_vibrations_per_cm": [1561, 1652, 1668, 3360, 3435, 3500, 3557, 3563], "bonded_neighbours_Å": {"Hf159": "N161 2.07, N167 2.08, N97 2.15, N164 2.37, N143 2.37, N133 2.46, N151 2.55, Si86 2.91", "Cl160": "none", "N164": "H165 1.01, H168 1.02, H166 1.02, Hf159 2.37", "N167": "H170 1.01, H169 1.02, Hf159 2.08", "H168": "N164 1.02"}, "bader_charges_e": {"Hf159": 2.57, "Cl160": -0.82, "N164": -1.16, "N167": -1.35, "H168": 0.42}, "gap_eV": {"r²SCAN+rVV10": 3.92, "HSE06-D3(BJ)": 4.51}, "dipole_e_Å": -0.02}, {"state": "the surface after the step", "is": "a minimum", "lengths_Å": {"Hf159–N167": 2.11}, "stiff_vibrations_per_cm": [1555, 1561, 3494, 3510, 3579, 3593], "bonded_neighbours_Å": {"Hf159": "N164 2.09, N161 2.10, N167 2.11, N97 2.19, N143 2.28, N133 2.41", "N164": "H165 1.01, H166 1.01, Hf159 2.09", "N167": "H169 1.01, H170 1.01, Hf159 2.11"}, "bader_charges_e": {"Hf159": 2.56, "N164": -1.31, "N167": -1.3}, "gap_eV": {"r²SCAN+rVV10": 3.63, "HSE06-D3(BJ)": 4.18}, "band_edges_from_the_vacuum_eV": {"r²SCAN+rVV10": {"highest_filled": -4.53, "lowest_empty": -0.9}, "HSE06-D3(BJ)": {"highest_filled": -5.13, "lowest_empty": -0.95}}, "dipole_e_Å": 0.51, "other_bonds_since_the_reactants": "N151–Hf159 parted"}, {"state": "the leaving gas", "is": "a molecule of HCl", "lengths_Å": {"H168–Cl160": 1.28}, "stiff_vibrations_per_cm": [2971], "bonded_neighbours_Å": {"Cl160": "H168 1.28", "H168": "Cl160 1.28"}, "bader_charges_e": {"Cl160": -0.29, "H168": 0.29}, "homo_lumo_gap_eV": {"r²SCAN+rVV10": 7.77, "HSE06-D3(BJ)": 8.29}}]}, "structures": {"about": "Positions in Å of the reacting groups and the atoms that hold them, with the vacuum along +z. The slab is periodic in its plane, so two bonded atoms may be printed a cell apart. The minima and saddles are r²SCAN+rVV10's.", "the path's start": "Si86 1.51 9.82 12.94; N97 -0.17 9.97 12.97; N133 1.76 9.14 14.52; N143 -2.36 8.95 14.33; N151 0.23 12.53 14.47; Hf159 -0.53 10.12 15.07; Cl160 0.95 10.97 16.99; N161 -2.13 11.40 15.64; N164 -0.62 8.43 16.31; H165 0.05 8.32 17.06; H166 -0.95 7.51 16.04; N167 -3.63 8.38 17.14; H168 -2.61 8.51 17.20; H169 -4.06 9.14 17.64; H170 -3.84 7.54 17.66", "saddle 1": "Si86 1.52 9.82 12.93; N97 -0.17 9.97 12.98; N133 1.78 9.13 14.49; N143 -2.36 8.94 14.38; N151 0.28 12.51 14.50; Hf159 -0.48 10.05 15.08; Cl160 1.88 11.15 16.78; N161 -2.13 11.45 15.37; N164 -0.34 8.09 15.88; H165 0.50 7.85 16.41; H166 -1.11 7.63 16.36; N167 -0.80 10.33 17.60; H168 -0.09 9.75 18.04; H169 -0.61 11.28 17.90; H170 -1.71 10.06 17.97", "saddle 2": "Si86 1.52 9.82 12.93; N97 -0.17 10.03 12.93; N133 1.63 9.08 14.51; N143 -2.29 8.90 14.38; N151 0.22 12.52 14.47; Hf159 -0.47 10.21 15.00; Cl160 4.15 9.82 16.28; N161 -2.07 11.30 15.82; N164 -0.40 8.56 16.58; H165 -1.17 8.36 17.21; H166 0.14 7.71 16.46; N167 0.82 10.74 16.75; H168 0.32 9.51 17.00; H169 1.84 10.67 16.74; H170 0.56 11.41 17.46", "the path's end": "Si86 1.54 9.82 12.93; N97 -0.15 9.99 12.96; N133 1.74 9.06 14.47; N143 -2.28 8.87 14.38; N151 0.18 12.52 14.45; Hf159 -0.39 10.11 15.09; Cl160 4.23 9.80 16.30; N161 -1.97 10.97 16.12; N164 -0.26 8.04 16.24; H165 -1.01 7.88 16.90; H166 -0.11 7.19 15.70; N167 0.84 10.72 16.66; H168 0.58 8.21 16.78; H169 1.85 10.60 16.72; H170 0.50 11.00 17.57"}, "run_times": ["search for the lowest product with the learned potential PET-MAD and D3(BJ), 4 runs (164 to 170 atoms): 511 to 1,324 s each on 16 vCPUs (AMD EPYC, Intel Xeon).", "first guesses at the step's saddles with the learned potential PET-MAD and D3(BJ), 4 runs (164 to 170 atoms): 559 to 988 s each on 16 vCPUs (AMD EPYC).", "relaxations with a learned potential, and not DFT, 5 runs (162 to 170 atoms): 35 to 44 s each on one shared H100.", "checks of the proposed structures with the learned potential PET-MAD and D3(BJ), 5 runs (164 to 170 atoms): 43 to 529 s each on 8 vCPUs (AMD EPYC, Intel Xeon).", "r²SCAN+rVV10 relaxation in our DFT code, with the learned potential PET-MAD choosing the steps, 24 runs (159 to 170 atoms): 32 to 172 s each on 16 vCPUs (AMD EPYC, Intel Xeon).", "r²SCAN+rVV10 single point in our DFT code, with a search for lower electronic states, 30 runs (159 to 170 atoms): 38 to 577 s each on 16 vCPUs (AMD EPYC, AMD EPYC 9755, Intel Xeon, Intel Xeon 6975P-C).", "r²SCAN+rVV10 relaxation of a molecule in our DFT code, with the learned potential PET-MAD choosing the steps, 3 runs (2 to 5 atoms): 14 to 34 s each on 8 vCPUs (AMD EPYC, Intel Xeon).", "r²SCAN+rVV10 single point of a molecule in our DFT code, with a search for lower electronic states, 3 runs (2 to 5 atoms): 14 to 36 s each on 8 vCPUs (AMD EPYC, Intel Xeon).", "search for the step's paths with the learned potential PET-MAD and D3(BJ) (170 atoms): 17,893 s on 16 vCPUs (AMD EPYC).", "searches for saddles and their ends with a learned potential, and not DFT, 3 runs (170 atoms): 36 to 429 s each on one shared H100.", "turning groups about their bonds, with no energies: 3 s on 4 vCPUs (AMD EPYC).", "r²SCAN+rVV10 search for saddles and their ends in our DFT code, with the learned potential PET-MAD choosing the steps (170 atoms): 2,405 s on 16 vCPUs (Intel Xeon).", "rev-vdW-DF2 single point of a molecule in our DFT code, with a search for lower electronic states, 2 runs (2 to 4 atoms): 10 to 11 s each on 8 vCPUs (AMD EPYC).", "RPBE single point of a molecule in our DFT code, with a search for lower electronic states, 2 runs (2 to 4 atoms): 7 to 12 s each on 8 vCPUs (AMD EPYC, Intel Xeon).", "HSE06-D3(BJ) single point of a molecule in our DFT code, with a search for lower electronic states, 2 runs (2 to 4 atoms): 15 to 25 s each on 8 vCPUs (AMD EPYC, Intel Xeon).", "ωB97M-V single point of a molecule in our DFT code, with a search for lower electronic states, 2 runs (2 to 4 atoms): 38 to 73 s each on 8 vCPUs (AMD EPYC, Intel Xeon).", "rev-vdW-DF2 single point in our DFT code, with a search for lower electronic states (166 atoms): 76 s on 16 vCPUs (Intel Xeon).", "RPBE single point in our DFT code, with a search for lower electronic states (166 atoms): 44 s on 16 vCPUs (Intel Xeon).", "HSE06-D3(BJ) single point in our DFT code, with a search for lower electronic states (166 atoms): 240 s on 16 vCPUs (Intel Xeon).", "ωB97M-V single point in our DFT code, with a search for lower electronic states (166 atoms): 820 s on 16 vCPUs (Intel Xeon).", "rev-vdW-DF2 single points on 6 structures in our DFT code, with a search for lower electronic states (170 atoms): 248 s on 16 vCPUs (AMD EPYC).", "RPBE single points on 6 structures in our DFT code, with a search for lower electronic states (170 atoms): 208 s on 16 vCPUs (AMD EPYC).", "HSE06-D3(BJ) single points on 6 structures in our DFT code, with a search for lower electronic states (170 atoms): 2,353 s on 16 vCPUs (Intel Xeon).", "ωB97M-V single points on 6 structures in our DFT code, with a search for lower electronic states (170 atoms): 6,916 s on 16 vCPUs (Intel Xeon).", "r²SCAN+rVV10 force constants by finite differences in our DFT code, 7 runs (166 to 170 atoms): 244 to 933 s each on 16 vCPUs (AMD EPYC, AMD EPYC 9R45, Intel Xeon).", "r²SCAN+rVV10 force constants by finite differences in our DFT code, 2 runs (2 to 4 atoms): 47 to 54 s each on 8 vCPUs (AMD EPYC, Intel Xeon)."]}